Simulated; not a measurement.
{"formula": "ZrPd", "space_group": "Cmcm", "property": "relaxed structure and ground state", "method": {"name": "r²SCAN+D4", "program": "dft", "in_general": "The crystal is relaxed with density functional theory in a plane-wave PAW code, using r²SCAN+D4, with spin. That is r²SCAN, a meta-GGA functional, with the D4 correction for dispersion forces. DFT starts from a learned potential's guess (PET-MAD or PET-OMat) where that lies near the starting structure, and from the starting structure too where the guess goes far. A few collinear magnetic orders are tried wherever a moment survives, and the relaxation keeps the starting symmetry unless such an order lowers it. All this is at 0 K, for perfectly ordered crystals, without zero-point energy, spin–orbit coupling or a Hubbard U. D4 adds an attraction between pairs of atoms, whose strength goes by their elements, their numbers of neighbours and their estimated charges, and a term for triples. For many elements the pairs' strength can change abruptly with the number of neighbours, which put steps of up to 40 meV per atom in the energies of their measured crystals as we scaled the cells. Such steps turned up with Be, Na, Mg, K, Ca, Cr, Mn, Fe, Co, Ni, Rb, Sr, Tc, Ru, Pd, In, Sn, Cs, Ba, Eu, Re, Os, Tl and Pb, though seldom with some of them. Smaller ones, of up to about 7 meV per atom, also turned up with some of the other elements, most often Mo and W."}, "notes": ["The dispersion term of r²SCAN+D4 can change abruptly with an atom's number of neighbours. As we scaled measured crystals' cells, this put steps of up to 23 meV per atom in the energies of some with Pd. We didn't check this crystal or its elements' references for such a step. One could make its cell and energy wrong."], "values": {"volume_Å3_per_atom": 18.92, "density_g_per_cm3": 8.68, "formation_energy_eV_per_atom": -0.668, "band_gap_eV": 0.0, "magnetic_order": "none"}, "structure": {"cell": {"a": 3.359, "b": 10.394, "c": 4.335}, "sites": [["Zr", "4c", 0, 0.1409, 0.25], ["Pd", "4c", 0, 0.4109, 0.25]], "relaxed_in": "r²SCAN+D4", "starting_structure": "a calculated one from the Materials Project", "before_relaxation": {"space_group": "Cmcm", "cell": {"a": 3.377, "b": 10.417, "c": 4.333}, "sites": [["Zr", "4c", 0, 0.1408, 0.25], ["Pd", "4c", 0, 0.4108, 0.25]]}}, "notes_on_the_results": {"notes": ["Relaxed ZrPd: space group Cmcm, 4 atoms in the primitive cell, 18.92 Å³ per atom, 8.68 g/cm³", "Neighbours: Zr has 7 Pd (4 at 2.79, 1 at 2.81 and 2 at 2.92 Å) and 8 Zr (2 at 3.36, 4 at 3.56 and 2 at 3.64 Å). Pd has 7 Zr (4 at 2.79, 1 at 2.81 and 2 at 2.92 Å) and 2 Pd at 2.85 Å.", "Formation energy: −0.668 eV per atom, from ω-Zr (space group P6/mmm; r²SCAN+D4 puts this form 13 meV per atom lower than hcp Zr) and fcc Pd (space group Fm-3m, ferromagnetic in r²SCAN+D4, unlike the real metal; the moments lower it by about 10 meV per atom).", "Magnetism: no moments. No lower state came from starting with parallel or opposed spins.", "Band gap (r²SCAN+D4): none, so it is a metal. The density of states at the Fermi level, averaged over about 0.1 eV, is 0.51 per eV per atom."]}, "run_times": {"this_calculation": ["r²SCAN+D4 single point, 11 runs: from 6 s (4 atoms, 144 k-points, spin-polarised) to 45 s (8 atoms, 216 k-points, spin-polarised, light settings) on 4 vCPUs, summing to 3.7 min.", "r²SCAN+D4 relaxation (4 atoms, 480 k-points, 5 steps): 10 s on 4 vCPUs (AMD EPYC).", "r²SCAN+D4 relaxation (4 atoms, 3,000 k-points, 5 steps): 14 s on 16 vCPUs (AMD EPYC).", "r²SCAN+D4 single point with band energies (4 atoms, 576 k-points, bands at 490 k-points): 26 s on 4 vCPUs (Intel Xeon).", "Together these used 21 vCPU-minutes."]}}